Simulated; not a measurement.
{"formula": "Zr8ZnSn2", "space_group": "C2/m", "property": "electric field gradients and quadrupole couplings", "method": {"name": "r²SCAN", "program": "dft", "known_error": "In our tests on 74 crystals, none a known magnet or with a U, 83 quadrupole couplings lay typically 10% from the measured ones, but small ones can be far off, and in four salts with nearly degenerate d orbitals Fe's Mössbauer splittings were mostly 1.6 to 3 times too large."}, "notes": ["The gradients are for atoms at rest. Vzz is the tensor's principal value of largest size. A coupling is the size of eQVzz/h, for the isotope's tabulated quadrupole moment Q (Stone, IAEA, INDC(NDS)-0833, 2021). A site's number counts its element's sites in the structure's order.", "Spin–orbit coupling is left out, which can move the gradients at and beside Sn. In our tests it moved some heavy elements' by next to nothing, and Bi's in Bi₂Se₃ by over half.", "The gradients are those of the magnetic state, whose order, uneven filling of the orbitals or slight distortion can give a site a gradient or an asymmetry that the structure's symmetry forbids. Where it makes a site's atoms differ, the largest is given. An NQR line leaves out the hyperfine field of that order, which would split it."], "caution": "Some of these results are doubtful; see the notes after them.", "values": {"sites": {"Zr1": {"Vzz_1e21_V_per_m2": -5.45, "asymmetry": 0.41, "isotope": "91Zr", "quadrupole_coupling_size_MHz": 23.2, "highest_NQR_line_MHz": 6.75}, "Zr2": {"Vzz_1e21_V_per_m2": -1.79, "asymmetry": 0.8, "isotope": "91Zr", "quadrupole_coupling_size_MHz": 7.63, "highest_NQR_line_MHz": 2.08}, "Zr3": {"Vzz_1e21_V_per_m2": -4.16, "asymmetry": 0.53, "isotope": "91Zr", "quadrupole_coupling_size_MHz": 17.7, "highest_NQR_line_MHz": 5.06}, "Zr4": {"Vzz_1e21_V_per_m2": 2.87, "asymmetry": 0.57, "isotope": "91Zr", "quadrupole_coupling_size_MHz": 12.2, "highest_NQR_line_MHz": 3.47}, "Zn": {"Vzz_1e21_V_per_m2": -0.92, "asymmetry": 0.69, "Vzz_axis": "along b", "isotope": "67Zn", "quadrupole_coupling_size_MHz": 2.72, "highest_NQR_line_MHz": 0.759}, "Sn": {"Vzz_1e21_V_per_m2": 7.5, "asymmetry": 0.2}}}, "structure": {"cell": {"a": 15.699, "b": 4.421, "c": 7.425, "beta": 109.97}, "sites": [["Zr", "4i", 0.0899, 0, 0.4454], ["Zr", "4i", 0.1793, 0, 0.9177], ["Zr", "4i", 0.3596, 0, 0.8055], ["Zr", "4i", 0.4555, 0, 0.2439], ["Zn", "2a", 0, 0, 0], ["Sn", "4i", 0.282, 0, 0.3468]], "relaxed_in": "r²SCAN", "starting_structure": "a calculated one from the Alexandria database"}, "ground_state": {"method": "r²SCAN", "program": "dft", "energy_above_hull_meV_per_atom": 108, "magnetic_order": "ferromagnetic", "kind_of_order_is_decided_in_this_method": false}, "notes_on_the_results": {"notes": ["At Zr1, Zr2, Zr3, Zr4 and Sn, a coarser mesh of k-points may change the gradient by up to a quarter, or by 0.04 × 10²¹ V/m² where it is small.", "Where the asymmetry is near 1, Vzz's sign and axis say little.", "The remaining notes are on the crystal's structure and ground state.", "The magnetic order is undecided, since the lowest states are too close to rank with confidence. DFT often gives a metal weak moments that the real one lacks, so this one's may not be real."]}, "run_times": {"this_property": ["r²SCAN single point with electric field gradients, 2 runs (11 atoms, spin-polarised): 54 s (432 k-points) and 2.1 min (972 k-points) on 16 vCPUs (AMD EPYC)."]}}